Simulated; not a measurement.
{"formula": "AlWO4", "space_group": "P2_1/c", "property": "Bader charges", "method": {"name": "r²SCAN+U (U = 3 eV on W), with Bader's analysis of the density", "program": "our DFT code", "known_error": "In our tests on over 100 crystals, our DFT code's and VASP's mean charges of an element differed by 0.01 e in the median, and by about 0.3 e at most, in perchlorates, where our DFT code's match a calculation with all the electrons."}, "notes": ["Sites are numbered by element in the order of the structure's list, and are given only where an element's atoms differ by 0.05 e or more.", "A Bader charge is not an oxidation state: in a salt it's usually smaller, and in an alloy it also counts how the atoms share the space.", "Our own script averages the atoms' charges, and gives any maximum of the density on a bond between two like atoms of a non-metal or metalloid to those atoms.", "The values leave out spin–orbit coupling.", "The remaining notes are on the crystal's structure and ground state.", "The gap in r²SCAN+U may be too narrow, but a U on Mo or W can also open a gap in a crystal that is really a metal.", "The magnetic orders were compared without spin–orbit coupling, which is strong on W, and can change which is lowest.", "r²SCAN+U can choose the wrong magnetic order, or give one to a crystal that really has none.", "A U can give moments to a compound with one d electron that really has none, as it does the metal SrVO₃, and VO₂, whose ions really pair."], "caution": "The crystal's structure or ground state is in some doubt; see the notes after the results.", "structure": {"cell": {"a": 5.405, "b": 4.499, "c": 5.431, "beta": 112.84}, "sites": [["Al", "2a", 0, 0, 0], ["W", "2d", 0.5, 0, 0.5], ["O", "4e", 0.1468, 0.197, 0.3392], ["O", "4e", 0.3404, 0.6929, 0.64]], "relaxed_in": "r²SCAN+U (U = 3 eV on W)", "starting_structure": "a calculated one from the Alexandria database"}, "values": {"mean_charges_e": {"Al": 2.59, "W": 2.93, "O": -1.38}, "charges_of_unlike_sites_e": {"O1": -1.43, "O2": -1.33}, "mean_basin_volumes_Å3": {"Al": 3.3, "W": 9.6, "O": 12.0}}, "ground_state": {"method": "r²SCAN+U", "program": "our DFT code", "energy_above_hull_meV_per_atom": 51, "magnetic_order": "antiferromagnetic"}, "notes_on_the_results": {"notes": ["The remaining notes are on the crystal's structure and ground state.", "The crystal lies 51 meV per atom above another structure of this formula, a measured one (COD 1544388) in space group C2/m."]}, "run_times": {"this_property": ["Our DFT code, r²SCAN+U single point with Bader charges (24 atoms, 168 k-points, spin-polarised): 49 s on 16 vCPUs (AMD EPYC)."]}}